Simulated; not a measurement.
{"formula": "GdNi2Hg", "space_group": "Pmma", "property": "relaxed structure and formation energy", "method": {"name": "r²SCAN", "program": "our DFT code", "known_error": "On alloys and other crystals with few anions or none in our tests, it missed measured formation enthalpies by 0.05 eV per atom and volumes by 1.5% on average. Its competing phases and elements may have used any of our builds. Put on one zero, their energies agreed within 0.13 meV per atom in nine of ten, but about one magnetic run in fifty ended in another state."}, "notes": ["A learned potential took the relaxation's first steps, and DFT finished it. No distortion of lower symmetry was looked for, except any that an order of spins or orbitals brings, so the crystal may be unstable against one.", "The values with spin–orbit coupling rest on a further run, with no atom moved and the spins started along c. All the others leave it out. In our tests on six compounds, our DFT code and VASP differed by 0.01 eV per atom on average in the coupling's effect on the formation energy.", "The hull is built from a list of measured and predicted phases of these elements, in the same method. Most of those were relaxed by a learned potential and then loosely by DFT, which in a few left the potential's cell as it was.", "In our tests the cohesive energies of 22 transition metals missed by 0.4 eV per atom on average, and a compound carries its elements' errors in proportion.", "The states at the Fermi level are averaged over about 0.1 eV.", "A label such as Ni1 counts that element's sites, in the structure's order.", "Our list of phases has no other structure of this formula, so none was compared.", "r²SCAN can choose the wrong magnetic order in a metal."], "caution": "Some of these results are doubtful; see the notes after them.", "structure": {"cell": {"a": 4.98, "b": 3.991, "c": 7.027}, "sites": [["Gd", "2e", 0.25, 0, 0.2792], ["Ni", "2b", 0, 0.5, 0], ["Ni", "2e", 0.25, 0, 0.9033], ["Hg", "2f", 0.25, 0.5, 0.6465]], "relaxed_in": "r²SCAN", "before_relaxation": {"source": "a calculated one, made by putting other elements into a structure from the Materials Project or the Crystallography Open Database and relaxing it with the learned potential PET-OMat", "space_group": "Pmma", "cell": {"a": 5.021, "b": 4.036, "c": 7.095}, "sites": [["Gd", "2e", 0.25, 0, 0.2788], ["Ni", "2b", 0, 0.5, 0], ["Ni", "2e", 0.25, 0, 0.9032], ["Hg", "2f", 0.25, 0.5, 0.6426]]}}, "values": {"formation_energy_eV_per_atom": -0.375, "energy_above_hull_meV_per_atom": 0, "cohesive_energy_eV_per_atom": 3.82, "band_gap_eV": 0.0, "states_at_fermi_level_per_eV_per_atom": 0.66, "unenhanced_sommerfeld_coefficient_mJ_per_K2_per_mol_of_atoms": 1.56, "density_g_per_cm3": 11.3, "volume_Å3_per_atom": 17.46, "magnetic_order": "antiferromagnetic", "kind_of_order_is_decided_in_this_method": false, "net_moment_μB_per_formula_unit": 0.0, "formation_energy_with_spin_orbit_eV_per_atom": -0.409, "band_gap_with_spin_orbit_eV": 0.0, "states_at_fermi_level_with_spin_orbit_per_eV_per_atom": 0.67, "dimensions_of_bonding": 3, "is_polar": false, "nearest_neighbours_Å": {"Ni–Ni": 2.45, "Gd–Ni": 2.64, "Ni–Hg": 2.69}, "neighbours": {"Gd": "7 Ni (1 at 2.64, 2 at 2.80 and 4 at 3.06 Å) and 6 Hg (4 at 3.23 and 2 at 3.26 Å)", "Ni1": "6 Ni (4 at 2.45 and 2 at 2.49 Å), 2 Hg at 2.78 Å and 4 Gd at 3.06 Å [distorted icosahedron]", "Ni2": "6 Ni (4 at 2.45 and 2 at 2.84 Å), 3 Gd (1 at 2.64 and 2 at 2.80 Å) and 2 Hg at 2.69 Å", "Hg": "4 Ni (2 at 2.69 and 2 at 2.78 Å), 2 Hg at 3.23 Å and 6 Gd (4 at 3.23 and 2 at 3.26 Å)"}, "shortest_distances_of_other_pairs_Å": {"Gd–Gd": 3.98}, "lowest_mixture_of_other_formulas": [{"formula": "Gd5Ni19", "space_group": "R-3m", "share_of_atoms": 0.5, "formation_energy_eV_per_atom": -0.302, "structure_is_by_analogy": true}, {"formula": "GdHg2", "space_group": "P6/mmm", "share_of_atoms": 0.375, "formation_energy_eV_per_atom": -0.491, "structure_is_by_analogy": true}, {"formula": "GdNi5", "space_group": "P6/mmm", "share_of_atoms": 0.125, "formation_energy_eV_per_atom": -0.274, "structure_is_from": "the Materials Project"}], "energy_above_that_mixture_meV_per_atom": -5}, "notes_on_the_results": {"notes": ["The formation energy is relative to ferromagnetic hcp Gd, ferromagnetic fcc Ni and solid Hg.", "The magnetic order is undecided, since the lowest states are too close to rank with confidence."]}, "run_times": {"relaxation_and_ground_state": ["The learned potential PET-OMat, first guess at the structure, which DFT may not use (8 atoms): 10 s on 4 vCPUs (AMD EPYC).", "Our DFT code, r²SCAN single point, 7 runs (8 atoms, spin-polarised): from 9 s (256 k-points, light settings) to 95 s (630 k-points) on 4 vCPUs, summing to 3.1 min.", "Our DFT code, r²SCAN single point, 11 runs (16 atoms, spin-polarised): from 11 s (128 k-points, light settings) to 31 s (112 k-points, light settings) on 16 vCPUs, summing to 3.7 min.", "Our DFT code, r²SCAN relaxation, 2 runs (8 atoms, spin-polarised): 32 s (280 k-points, 6 steps) and 57 s (660 k-points, 4 steps) on 4 vCPUs.", "Our DFT code, r²SCAN relaxation (16 atoms, 330 k-points, spin-polarised, 4 steps): 25 s on 16 vCPUs (AMD EPYC).", "Our DFT code, r²SCAN single point with band energies (16 atoms, 330 k-points, bands at 174 k-points, spin-polarised): 6.7 min on 4 vCPUs (Intel Xeon Platinum 8259CL).", "Our DFT code, r²SCAN single point with density of states (16 atoms, 72 k-points, 576-point k-mesh for the density of states, spin-polarised): 3.1 min on 4 vCPUs (Intel Xeon Platinum 8375C).", "Our DFT code, r²SCAN+SOC single point with density of states (16 atoms, 72 k-points, 576-point k-mesh for the density of states): 79 s on 16 vCPUs (AMD EPYC).", "Together these used 2.4 vCPU-hours."]}}